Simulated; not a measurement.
{"formula": "YInS2", "space_group": "R3m", "property": "piezoelectric response", "method": {"name": "r²SCAN+rVV10, from the Berry phases and stresses of strained cells, the Born charges and the vibrations at Γ, at 0 K, with the response to a field in r²SCAN", "program": "dft", "known_error": "In our tests of r²SCAN on three crystals like wurtzite, d₃₃ was 2 to 20% from the measured one, and a soft crystal's coefficients, or those whose electrons' and atoms' parts largely cancel, can be much further off."}, "notes": ["The coefficients are the independent ones of one domain, in Voigt's notation, with x along a and y in the plane of a and b. e is for a held strain, and d for a free crystal. Both change sign in the inverted crystal."], "caution": "Some of these results are doubtful; see the notes after them.", "values": {"largest_longitudinal_e_C_per_m2": 1.49, "largest_longitudinal_d_pC_per_N": 23.2, "largest_shear_d_pC_per_N": 37.8, "size_of_hydrostatic_d_pC_per_N": 28.8, "largest_longitudinal_g_mV_m_per_N": 65.7, "largest_thickness_coupling_k2_percent": 7.0, "largest_shear_thickness_coupling_k2_percent": null, "largest_clamped_film_e31f_C_per_m2": 0.79, "largest_harvesting_figure_GPa": 1.5, "e_C_per_m2": {"e15": 0.47, "e22": -0.39, "e31": 1.17, "e33": 1.49}, "d_pC_per_N": {"d15": 33.6, "d22": -8.6, "d31": 7.9, "d33": 13.1}, "elastic_constants_GPa": {"C11": 80.2, "C12": 27.2, "C13": 24.8, "C33": 83.6, "C44": 15.0, "C14": -2.0}}, "structure": {"cell": {"a": 3.946, "c": 22.658}, "sites": [["Y", "3a", 0, 0, 0], ["In", "3a", 0, 0, 0.1708], ["S", "3a", 0, 0, 0.3986], ["S", "3a", 0, 0, 0.5976]], "relaxed_in": "r²SCAN+rVV10", "starting_structure": "a calculated one from the Alexandria database"}, "ground_state": {"method": "r²SCAN+rVV10", "program": "dft", "energy_above_hull_meV_per_atom": 84, "magnetic_order": "none"}, "notes_on_the_results": {"notes": ["The longitudinal e is largest in size along c, at +1.49 C/m². Of that, −0.10 comes from the electrons with the atoms held, and +1.59 from the atoms' shifts, to which the vibration at 69 cm⁻¹ (52% In and 41% S, by kinetic energy) gives +1.69.", "A plate's most nearly longitudinal thickness vibration has a coupling k² of up to 7.0%, with the plate's normal along (x, y, z) = (0.00, −0.75, 0.66). Along it, the static permittivity with the cell held is 43.4, and the stiffness against stretching is 66 GPa. A shear thickness vibration's k² is too unsure to count as a result, since a small error in the forces would change it by more than a quarter.", "In a film that its substrate holds in the plane, the transverse coefficient e₃₁,f, which is the charge on its faces for a stretch in the plane, is up to 0.79 C/m² in size, with the film's normal along (x, y, z) = (0.00, 0.25, 0.97). With that normal, e₃₁,f is +0.79 C/m² for a stretch along (x, y, z) = (1.00, 0.00, 0.00), against +0.42 for one across that. Of the +0.79, +0.13 comes from the electrons with the atoms held, and +0.66 from the atoms' shifts, to which the vibration at 69 cm⁻¹ (52% In and 41% S, by kinetic energy) gives +0.61. The harvesting figure e₃₁,f²/ε is up to 1.5 GPa, with the normal along (x, y, z) = (0.00, 0.98, 0.18), where e₃₁,f is 0.64 C/m² in size and the film's relative permittivity is 31.6.", "In size, the largest longitudinal d is 23.2 pC/N, along (x, y, z) = (0.00, −0.81, 0.58). The largest voltage coefficient g of a plate with electrodes on its faces, which is d over the free crystal's permittivity, both along its normal, is 65.7 mV m/N, along (x, y, z) = (0.00, −0.91, 0.41). The largest shear coefficient of any cut is 37.8 pC/N in size, with the field along a, and the shear in a plane that contains the field. The hydrostatic coefficient, which is the polarisation that an equal pressure on all sides gives, is 28.8 pC/N in size. For a field along the polar axis, in whichever sense gives the larger result, the least of the three principal strain coefficients is 7.9 pC/N, so the crystal swells in every direction.", "Those oversensitive figures came out as follows: the shear k² 6.5%.", "The remaining notes are on the crystal's structure and ground state.", "Another structure of this formula, one built by analogy with a form of TlYS₂, in space group R-3m, lies 19 meV per atom below the crystal.", "At its size, the gap in r²SCAN+rVV10 is typically 20 to 40% too narrow, by our tests, and can be under half the real one."]}, "run_times": {"this_property": ["r²SCAN+rVV10 finite-difference Γ-point phonons with their ground state (4 atoms, 196 k-points): 21 s on 16 vCPUs (Intel Xeon).", "r²SCAN DFPT permittivity and Born charges with their ground state (4 atoms, 196 k-points, further k-points of its own for the field's response): 68 s on 4 vCPUs (Intel Xeon).", "r²SCAN+rVV10 single point with Berry-phase polarisation, 5 runs (4 atoms, 7×7×7 k-mesh): 12 to 18 s each on 4 vCPUs (Intel Xeon), summing to 81 s.", "Together these used 16 vCPU-minutes."]}}